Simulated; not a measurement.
{"step": "IrCl* → Ir* + Cl*", "face": "IrSi(011)", "about": "Part of a network of reactions for the thermal atomic layer deposition of IrSi on itself. The slab was cut from the crystal at rev-vdW-DF2's lattice (a = 5.556, b = 3.295, c = 6.265 Å), and is 7.4 Å thick, with its lowest 50% of atoms held and Si outermost. In rev-vdW-DF2 it had the lowest surface energy, by only 1 to 3%, of 38 endings of 9 low-index faces that aren't polar, each in its smallest cell, at chemical potentials midway between those of the film's equilibria with its two neighbouring solids. In rev-vdW-DF2's tests of this slab with Cl, CO and an adatom, a finer k-mesh than the energies' moved an energy of adsorption by up to 0.03 eV (1.6%), and more held layers by 0.07 eV (4.1%), where the percentages are of those energies' mean size.", "method": "Plane-wave PAW DFT in our DFT code. rev-vdW-DF2 made the structures and vibrations, from starts that learned potentials proposed, and r²SCAN+rVV10, optB88-vdW and RPBE are single points on those structures. optB88-vdW is close kin to rev-vdW-DF2, so their agreement shows little, and RPBE has no dispersion, so it binds large fragments too weakly. A star marks what is adsorbed. Each fragment is alone in its cell on a clean face, where a film that grows is crowded and rough. Energies are electronic, with no zero-point energy unless they say so. The slab is Ir48Si48, with its lowest 48 atoms held, in a cell of 1.57 nm² by 22.5 Å, with a dipole correction. Its k-mesh is 2×2 shifted for structures and 2×2 shifted for energies, which are extrapolated from a Gaussian smearing of 0.2 eV. Each energy had a search for lower electronic states. rev-vdW-DF2's also tested for a magnet, and the other methods have spin only where it found one. Wavenumbers are with the slab held still, so by the reduced mass the stretch of a bond to one of its atoms is too low, by up to about half where that atom is much the lighter. Reactants and products are each at their lowest found, and apart, from runs that aren't among those timed here. Atoms count as bonded within 1.22 times the sum of their covalent radii plus 0.1 Å, and hollows of different stacking aren't told apart.", "search": "The learned potential PET-MAD began 18 scans and 40 guesses with the bonds half made, and refined the lowest, which it also tried at 24 other places. Another learned potential climbed from 32 copies of the lowest tops. DFT tried 2 of the lowest paths, and a lower one may exist. Moves between sites and conformers are taken to be faster than the step. One calculator jumped between all these structures, which is the likely cause of any warning on its trajectory's energy.", "known_errors": ["Against 15 barriers of small molecules on Ru, Rh, Ir and NiAl, derived from measurements (three are those of functionals that match molecular beams, one of them RPBE), the mean absolute error was 0.41 eV (46% of the mean size) in rev-vdW-DF2, 0.50 (55%) in r²SCAN+rVV10, 0.35 (39%) in optB88-vdW and 0.16 (18%) in RPBE. On average rev-vdW-DF2 put the 7 from the gas 0.56 eV (77%) too low, the 5 splittings on the surface 0.29 eV (31%) too low and the 3 recombinations 0.28 eV (22%) too high. In rev-vdW-DF2, 29 differences between them of over 0.2 eV (0.87 on average) were 58% off, and 86% had the right sign. So rev-vdW-DF2 missed our pass mark (0.2 eV and 25%, with differences under 50% off and 85% right in sign). RPBE met it. Trends between faces are barely tested. No measured case had a halogen, a precursor or a large ligand, or was on Mo or a silicide.", "In all 26 whole reactions that were checked against tabulated enthalpies (of metal halides, carbonyls and RuO₄), all four methods put the way from the gaseous precursor to the film too far uphill, by a mean 1.6 to 1.9 eV a molecule (47% to 57% of the mean size). Their spread doesn't show this error, and how it's shared among the steps is unknown.", "A random 162 steps were searched again on PET-MAD alone, about three times as hard and from another seed. In rev-vdW-DF2 its top was over 0.1 eV lower (about 14% of a typical barrier) in 24, and that much higher in 11. Only 10 of the lower ones were converged saddles that lead to the products, and those were at most 0.5 eV lower.", "As a test of the program alone, VASP made r²SCAN+rVV10 single points on the same structures for 1099 steps of smaller fragments without spin. Its barriers differed from our DFT code's by a mean 0.004 eV (0.6% of their mean size), and by at most 0.03."], "outcome": "The top is a saddle that was converged on DFT's forces, with a negative curvature along its mode. DFT relaxations from its two sides gave the structures before and after it. Those could stop at 0.05 eV/Å, so either may be a shelf and no true minimum.", "top_above_the_reactants_eV": {"rev-vdW-DF2": 0.32, "r²SCAN+rVV10": 0.36, "optB88-vdW": 0.34, "RPBE": 0.36, "range": "0.04 eV, 12% of their mean size (0.04 eV without RPBE)"}, "reaction_energy_eV": {"rev-vdW-DF2": 0.05, "r²SCAN+rVV10": 0.04, "optB88-vdW": 0.03, "RPBE": -0.02, "range": "0.07 eV, of values near zero (0.02 eV without RPBE)", "signs": "too near zero to tell"}, "rates": {"about": "By transition-state theory, at kT/h over the highest in free energy of the top and the two sides, with no tunnelling, diffusion or count of equivalent paths. Where two fragments meet, a constant is per site, and is to be multiplied by both coverages. The adsorbate's atoms vibrate harmonically on a rigid slab, with imaginary modes and those under 50 cm⁻¹ raised to that, which understates the entropy of what is loosely bound.", "°C": [200, 300, 400], "forward": {"rev-vdW-DF2_zero_point_change_to_the_top_eV": -0.01, "rev-vdW-DF2_prefactor_over_the_top_at_300_°C_per_s": "1.4e+12", "log10_rate_constant_per_s": {"rev-vdW-DF2": [8.8, 9.4, 9.8], "r²SCAN+rVV10": [8.3, 9.0, 9.5], "optB88-vdW": [8.6, 9.3, 9.7], "RPBE": [8.4, 9.1, 9.5], "range": [0.5, 0.4, 0.3], "range_without_RPBE": [0.5, 0.4, 0.3]}}, "backward": {"rev-vdW-DF2_zero_point_change_to_the_top_eV": -0.01, "rev-vdW-DF2_prefactor_over_the_top_at_300_°C_per_s": "3.0e+12", "log10_rate_constant_per_s": {"rev-vdW-DF2": [9.6, 10.2, 10.5], "r²SCAN+rVV10": [9.1, 9.7, 10.2], "optB88-vdW": [9.3, 9.9, 10.3], "RPBE": [8.6, 9.3, 9.8], "range": [1.0, 0.9, 0.7], "range_without_RPBE": [0.5, 0.5, 0.3]}}}, "in_rev-vdW-DF2": {"apart": {"IrCl*": "Ir to 4 Ir and 2 Si", "Ir*": "Ir to 4 Ir and 2 Si", "Cl*": "Cl to 1 Si"}, "along_the_path": {"before": {"eV_against_the_top_on_the_structures_mesh": -0.32, "parting_Ir1–Cl2_Å": 2.27, "bonded": "Ir to 4 Ir and 2 Si"}, "top": {"eV_against_the_top_on_the_structures_mesh": 0.0, "parting_Ir1–Cl2_Å": 2.75, "bonded": "Ir to 4 Ir and 2 Si; Cl to 1 Si"}, "after": {"eV_against_the_top_on_the_structures_mesh": -0.35, "parting_Ir1–Cl2_Å": 4.36, "bonded": "Ir to 4 Ir and 2 Si; Cl to 1 Si"}}, "at_the_top": {"bonds_to_the_slab_Å": {"Ir1–Si(s)": [2.29, 2.39], "Ir1–Ir(s)": [2.61, 2.71, 2.8, 2.86], "Cl2–Si(s)": [2.28]}, "own_bonds_Å": {"Ir1–Cl2": 2.75}, "bader_charge_e": -1.29, "bader_charges_e": {"Ir1": -0.68, "Cl2": -0.61}, "work_function_eV": {"clean": 4.95, "with_it": 5.06}, "d_band_centre_of_the_bonded_atoms_when_clean_eV": -2.11, "largest_move_of_a_slab_atom_Å": 0.43, "wavenumbers_cm-1": "63i 91 104 127 137 228", "structure_Å": "Ir1 0.00 0.00 0.73; Cl2 -1.87 1.39 2.19; Si(s) 0.03 0.06 -1.67; Ir(s) 2.07 1.23 -0.82; Ir(s) -2.28 -0.28 -0.87; Ir(s) -0.30 -2.20 -0.64; Ir(s) -0.53 2.29 -0.64; Si(s) 1.98 -1.10 0.39; Si(s) -2.81 1.94 0.20"}}, "run_times": ["a search for a fragment's poses with the learned potential PET-MAD (98 atoms): 130 s on 16 vCPUs (AMD EPYC).", "a search for a step's saddles with the learned potential PET-MAD (98 atoms): 1,021 s on 16 vCPUs (Intel Xeon).", "rev-vdW-DF2 search for a saddle and its ends in our DFT code, with the learned potential PET-MAD choosing the steps (98 atoms): 639 s on 16 vCPUs (AMD EPYC).", "rev-vdW-DF2 relaxation of a slab in our DFT code (96 atoms): 55 s on 16 vCPUs (AMD EPYC).", "rev-vdW-DF2 single point on a slab in our DFT code, with a search for lower electronic states, 3 runs (96 to 98 atoms): 24 to 992 s each on 16 vCPUs (AMD EPYC, Intel Xeon).", "r²SCAN+rVV10 single point on a slab in our DFT code, with a search for lower electronic states, 2 runs (96 to 98 atoms): 126 to 458 s each on 16 vCPUs (AMD EPYC, Intel Xeon).", "optB88-vdW single point on a slab in our DFT code, with a search for lower electronic states, 2 runs (96 to 98 atoms): 24 to 51 s each on 16 vCPUs (AMD EPYC, Intel Xeon).", "RPBE single point on a slab in our DFT code, with a search for lower electronic states, 2 runs (96 to 98 atoms): 22 to 29 s each on 16 vCPUs (AMD EPYC).", "searches for saddles and their ends with a learned potential, and not DFT (98 atoms): 9 s on one shared H100.", "rev-vdW-DF2 force constants of an adsorbate by finite differences in our DFT code (98 atoms): 821 s on 16 vCPUs (Intel Xeon)."]}